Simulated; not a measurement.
{"formula": "K2NaScBr6", "space_group": "P2_1/c", "property": "relaxed structure and formation energy", "method": {"name": "r²SCAN+rVV10", "program": "dft"}, "notes": ["A learned potential took the relaxation's first steps, and DFT finished it. No distortion of lower symmetry was looked for, except any that an order of spins or orbitals brings, so the crystal may be unstable against one.", "The hull is built from a list of measured and predicted phases of these elements, in the same method. Most of those were relaxed by a learned potential and then loosely by DFT, which in a few left the potential's cell as it was.", "In our tests the cohesive energies of 22 transition metals missed by 0.4 eV per atom on average, and a compound carries its elements' errors in proportion.", "A label such as Br1 counts that element's sites, in the structure's order.", "The formation energy is relative to bcc K, bcc Na, hcp Sc (ferromagnetic in r²SCAN+rVV10, unlike the real metal; the moments lower that metal by about 40 meV per Sc atom) and solid Br₂.", "The gap of a halide in r²SCAN+rVV10 is typically 25 to 35% too narrow, by our tests."], "values": {"formation_energy_eV_per_atom": -1.961, "energy_above_hull_meV_per_atom": 0, "cohesive_energy_eV_per_atom": 3.57, "band_gap_eV": 3.78, "gap_is_direct": true, "least_direct_gap_eV": 3.78, "density_g_per_cm3": 3.42, "volume_Å3_per_atom": 30.35, "magnetic_order": "none", "dimensions_of_bonding": 3, "is_polar": false, "nearest_neighbours_Å": {"Sc–Br": 2.64, "Na–Br": 2.87, "K–Br": 3.25}, "neighbours": {"K": "8 Br at 3.25 to 3.67 Å [1 more Br at 4.23 Å]", "Na": "6 Br (2 at 2.87, 2 at 2.91 and 2 at 2.93 Å) [NaBr₆ octahedron]", "Sc": "6 Br (2 at 2.64 and 4 at 2.66 Å) [ScBr₆ octahedron]", "Br1": "1 Sc at 2.66 Å, 1 Na at 2.93 Å and 3 K (1 at 3.25, 1 at 3.44 and 1 at 3.67 Å)", "Br2": "1 Sc at 2.66 Å, 1 Na at 2.91 Å and 3 K (1 at 3.30, 1 at 3.47 and 1 at 3.64 Å)", "Br3": "1 Sc at 2.64 Å, 1 Na at 2.87 Å and 2 K at 3.26 Å"}, "lowest_mixture_of_other_formulas": [{"formula": "K3ScBr6", "space_group": "P2_1/c", "share_of_atoms": 0.667, "formation_energy_eV_per_atom": -2.0, "structure_is_by_analogy": true}, {"formula": "NaBr", "space_group": "Fm-3m", "share_of_atoms": 0.2, "formation_energy_eV_per_atom": -1.8, "structure_is_from": "the Materials Project"}, {"formula": "ScBr3", "space_group": "R-3", "share_of_atoms": 0.133, "formation_energy_eV_per_atom": -1.954, "structure_is_by_analogy": true}], "energy_above_that_mixture_meV_per_atom": -6}, "structure": {"cell": {"a": 7.322, "b": 7.793, "c": 12.869, "beta": 124.26}, "sites": [["K", "4e", 0.2215, 0.0816, 0.7508], ["Na", "2a", 0, 0, 0], ["Sc", "2d", 0.5, 0, 0.5], ["Br", "4e", 0.1544, 0.1822, 0.4527], ["Br", "4e", 0.2759, 0.7094, 0.4532], ["Br", "4e", 0.3578, 0.0179, 0.2607]], "relaxed_in": "r²SCAN+rVV10", "before_relaxation": {"source": "a calculated one from the Open Quantum Materials Database", "space_group": "P2_1/c", "cell": {"a": 7.555, "b": 7.845, "c": 13.208, "beta": 124.83}, "sites": [["K", "4e", 0.2297, 0.0744, 0.7512], ["Na", "2a", 0, 0, 0], ["Sc", "2d", 0.5, 0, 0.5], ["Br", "4e", 0.1617, 0.1833, 0.4521], ["Br", "4e", 0.2785, 0.711, 0.4569], ["Br", "4e", 0.3539, 0.0141, 0.2629]]}}, "notes_on_the_results": {"notes": ["Through its 6 Br, Na shares corners with 6 Sc. Through its 6 Br, Sc shares corners with 6 Na. That count leaves out K.", "An estimate puts this formula's other structure higher. It rests on a stored DFT result in the DFT code's r²SCAN, shifted by a fit to the scale of the DFT code's r²SCAN+rVV10. Only the shift depends on a structure that a learned potential relaxed. The nearest is in space group Fm-3m, and is estimated to lie about 45 meV per atom higher.", "The relaxed crystal is itself among the listed phases, one from OQMD.", "No moments survive from a start with parallel spins.", "The band gap is direct, at Γ."], "on_the_method": {"known_error": "On compounds with a large volume per atom in our tests, it missed measured formation enthalpies by 0.06 eV per atom and volumes by 1.7% on average. Its competing phases and elements may have used any of our builds. Put on one zero, their energies agreed within 0.13 meV per atom in nine of ten, but about one magnetic run in fifty ended in another state."}}, "run_times": {"relaxation_and_ground_state": ["The learned potential PET-MAD, first guess at the structure, which DFT may not use (20 atoms): 12 s on 4 vCPUs (AMD EPYC).", "r²SCAN+rVV10 single point, 2 runs (20 atoms): 12 s (72 k-points) and 14 s (18 k-points, spin-polarised) on 16 vCPUs (Intel Xeon).", "r²SCAN+rVV10 relaxation (20 atoms, 18 k-points, 5 steps): 10 s on 16 vCPUs (Intel Xeon).", "r²SCAN+rVV10 single point with band energies, 2 runs (20 atoms, 24 k-points): 5 s (bands at 15 k-points) and 25 s (bands at 54 k-points) on 16 vCPUs.", "Together these used 18 vCPU-minutes."]}}